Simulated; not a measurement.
{"formula": "Mg3Ni2In7", "space_group": "Cmmm", "property": "relaxed structure and formation energy", "method": {"name": "r²SCAN", "program": "dft", "known_error": "On alloys and other crystals with few anions or none in our tests, it missed measured formation enthalpies by 0.05 eV per atom and volumes by 1.5% on average. Its competing phases and elements may have used any of our builds. Put on one zero, their energies agreed within 0.13 meV per atom in nine of ten, but about one magnetic run in fifty ended in another state."}, "notes": ["A learned potential took the relaxation's first steps, and DFT finished it. No distortion of lower symmetry was looked for, except any that an order of spins or orbitals brings, so the crystal may be unstable against one.", "The hull is built from a list of measured and predicted phases of these elements, in the same method. Most of those were relaxed by a learned potential and then loosely by DFT, which in a few left the potential's cell as it was.", "In our tests the cohesive energies of 22 transition metals missed by 0.4 eV per atom on average, and a compound carries its elements' errors in proportion.", "The states at the Fermi level are averaged over about 0.1 eV.", "A label such as Mg1 counts that element's sites, in the structure's order.", "The formation energy is relative to hcp Mg, ferromagnetic fcc Ni and tetragonal In.", "Our list of phases has no other structure of this formula, so none was compared."], "values": {"formation_energy_eV_per_atom": -0.105, "energy_above_hull_meV_per_atom": 61, "cohesive_energy_eV_per_atom": 2.71, "band_gap_eV": 0.0, "states_at_fermi_level_per_eV_per_atom": 0.41, "unenhanced_sommerfeld_coefficient_mJ_per_K2_per_mol_of_atoms": 0.96, "density_g_per_cm3": 6.44, "volume_Å3_per_atom": 21.37, "magnetic_order": "none", "dimensions_of_bonding": 3, "is_polar": false, "nearest_neighbours_Å": {"Ni–In": 2.61, "Mg–Ni": 2.73, "Mg–In": 2.97}, "neighbours": {"Mg1": "12 In (4 at 3.13, 4 at 3.19 and 4 at 3.27 Å) [cuboctahedron]", "Mg2": "2 Ni at 2.73 Å, 7 In (1 at 2.97, 4 at 3.14 and 2 at 3.26 Å) and 2 Mg at 3.21 Å", "Ni": "6 In (2 at 2.61, 2 at 2.66 and 2 at 2.69 Å) and 2 Mg at 2.73 Å", "In1": "4 Mg at 3.13 Å and 8 In (4 at 3.19 and 4 at 3.26 Å) [cuboctahedron]", "In2": "2 Ni at 2.69 Å (111° apart), 3 In (1 at 3.00 and 2 at 3.30 Å) and 6 Mg (4 at 3.14 and 2 at 3.26 Å)", "In3": "2 Ni at 2.66 Å (113° apart), 7 In (1 at 3.00, 4 at 3.14 and 2 at 3.19 Å) and 2 Mg at 3.19 Å", "In4": "2 Ni at 2.61 Å (117° apart), 3 Mg (1 at 2.97 and 2 at 3.27 Å) and 6 In (4 at 3.14 and 2 at 3.26 Å)"}, "lowest_mixture_of_other_formulas": [{"formula": "MgIn", "space_group": "P4/mmm", "share_of_atoms": 0.5, "formation_energy_eV_per_atom": -0.136, "structure_is_from": "the Materials Project"}, {"formula": "Ni3In7", "space_group": "Im-3m", "share_of_atoms": 0.333, "formation_energy_eV_per_atom": -0.183, "structure_is_from": "the Materials Project"}, {"formula": "Ni2In3", "space_group": "P-3m1", "share_of_atoms": 0.167, "formation_energy_eV_per_atom": -0.223, "structure_is_from": "the Materials Project"}], "energy_above_that_mixture_meV_per_atom": 61}, "structure": {"cell": {"a": 4.425, "b": 26.096, "c": 4.44}, "sites": [["Mg", "2a", 0, 0, 0], ["Mg", "4j", 0, 0.2055, 0.5], ["Ni", "4i", 0, 0.1444, 0], ["In", "2c", 0.5, 0, 0.5], ["In", "4i", 0, 0.297, 0], ["In", "4i", 0, 0.412, 0], ["In", "4j", 0, 0.0919, 0.5]], "relaxed_in": "r²SCAN", "before_relaxation": {"source": "a calculated one from the Alexandria database", "space_group": "Cmmm", "cell": {"a": 4.457, "b": 26.803, "c": 4.467}, "sites": [["Mg", "2a", 0, 0, 0], ["Mg", "4j", 0, 0.2051, 0.5], ["Ni", "4i", 0, 0.1458, 0], ["In", "2c", 0.5, 0, 0.5], ["In", "4i", 0, 0.2977, 0], ["In", "4i", 0, 0.4113, 0], ["In", "4j", 0, 0.0926, 0.5]]}}, "notes_on_the_results": {"notes": ["No lower state came from starting with parallel or opposed spins."]}, "run_times": {"relaxation_and_ground_state": ["The learned potential PET-OMat, first guess at the structure, which DFT may not use (12 atoms): 8 s on 4 vCPUs (AMD EPYC).", "r²SCAN single point, 8 runs (12 atoms): from 8 s (120 k-points, light settings) to 31 s (120 k-points, spin-polarised, light settings) on 4 vCPUs, summing to 1.9 min.", "r²SCAN single point, 5 runs: from 12 s (12 atoms, 495 k-points) to 38 s (24 atoms, 100 k-points, spin-polarised, light settings) on 16 vCPUs, summing to 1.8 min.", "r²SCAN relaxation, 2 runs (12 atoms, 5 steps): 16 s (243 k-points) and 24 s (495 k-points) on 16 vCPUs.", "r²SCAN single point with band energies (12 atoms, 243 k-points, bands at 182 k-points): 17 s on 16 vCPUs (Intel Xeon).", "Together these used 53 vCPU-minutes."]}}